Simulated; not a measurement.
{"formula": "SrNiZn3", "space_group": "Cmcm", "property": "plasma frequency and Fermi velocity", "method": {"name": "r²SCAN", "program": "The DFT code and BoltzTraP2 26.3.1", "known_error": "In our tests on 28 metals, its plasma frequencies missed the measured ones by 13% in the median and were mostly too high, most of all in the magnets Fe and FeSn, at 1.7 and 2.6 times the measured."}, "notes": ["BoltzTraP2 interpolated the bands from 1346 irreducible k-points. The sums over the Fermi surface are at 300 K, without spin–orbit coupling. The plasma frequency is Drude's, unscreened. All electrons are taken to have one mean free path λ, which isn't calculated. Correlations that make electrons heavier are left out."], "values": {"plasma_frequency_eV": 3.94, "rms_fermi_velocity_1e5_m_per_s": 4.77, "resistivity_times_mean_free_path_1e-16_ohm_m2": 16.7, "lowest_plasma_frequency_eV": 3.33, "highest_plasma_frequency_eV": 4.39, "resistivity_times_mean_free_path_along_best_axis_1e-16_ohm_m2": 13.8, "resistivity_times_mean_free_path_along_worst_axis_1e-16_ohm_m2": 22.5}, "structure": {"cell": {"a": 6.204, "b": 11.453, "c": 5.127}, "sites": [["Sr", "4c", 0, 0.3878, 0.25], ["Ni", "4a", 0, 0, 0], ["Zn", "4c", 0, 0.8096, 0.25], ["Zn", "8g", 0.2124, 0.1382, 0.25]], "relaxed_in": "r²SCAN", "starting_structure": "a calculated one from the Alexandria database"}, "ground_state": {"method": "r²SCAN", "program": "dft", "energy_above_hull_meV_per_atom": 64, "magnetic_order": "none"}, "notes_on_the_results": {"notes": ["The plasma frequency is 4.39 eV along b, 4.03 along a and 3.33 along c, with a root mean square of 3.94. On their own k-mesh, these sums have 0.47 states per eV and atom at the Fermi level.", "The resistivity times λ is 13.8 × 10⁻¹⁶ Ω m² along b, 15.9 along a and 22.5 along c, with a harmonic mean of 16.7."]}, "run_times": {"this_property": ["r²SCAN single point with band energies, 7 runs (10 atoms, 240 k-points): from 9 s (bands at 80 k-points) to 34 s (bands at 320 k-points) on 16 vCPUs, summing to 2.3 min.", "BoltzTraP2, band interpolation and Boltzmann transport, 4 runs (10 atoms, 6 bands): from 3 s (80 irreducible k-points) to 9 s (1,346 irreducible k-points) on 4 vCPUs (AMD EPYC), summing to 21 s.", "Together these used 39 vCPU-minutes."]}}